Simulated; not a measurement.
{"subject": "Diffusion of one Ta adatom at an A step (with a square microfacet) of Mg(0001)", "series": ["Adatoms at an A step (with a square microfacet) of Mg(0001), in which the adatom changes", "Ta adatoms at an A step (with a square microfacet) of metals' close-packed faces, in which the substrate's metal changes"], "substrate": "The cell has Mg₁₀₈ and one adatom, in 9.53 × 22.60 Å at 90°, and is 26.3 Å high. It was cut from the hcp crystal (a = 3.177 Å in r²SCAN+rVV10, and r²SCAN+rVV10's c/a of 1.618), with close-packed rows along x, and its lowest 54 atoms are held. The slab is the vicinal (1 0 -1 8) face, whose straight steps have no kinks and lie only four or five rows apart. The clean slab was relaxed in each semilocal method, also from one random shake, which found nothing lower by over 0.02 eV. No other reconstruction was tried, whatever the real face does.", "method": {"r²SCAN+rVV10": "Plane-wave PAW in the DFT code, with a cutoff of 450 eV (the middle of a smooth one), 4 × 2 k-points shifted off Γ, Gaussian smearing of 0.15 eV extrapolated to zero, and a dipole correction. Spin is collinear, with a free moment. Each site and saddle is converged to 0.03 eV/Å on DFT's own forces, and each saddle's DFT curvature along its path is negative or nearly zero, unless a doubt says otherwise. Forces had an SCF tolerance of 1e-6 eV an atom, which is looser than the default. Each energy had the default, and the program's search for lower electronic states.", "PBEsol": "Converged in the same way at its own lattice constant (-0.0%), with a cutoff of 420 eV. r²SCAN+rVV10's points didn't give its barriers, so it had a search of its own, from those paths.", "RPBE": "Converged in the same way at its own lattice constant (+1.7%), with a cutoff of 420 eV. Its points began at r²SCAN+rVV10's, and it had no search of its own for other sites or paths.", "search": "The learned potential PET-MAD-S v1.6.0 and then PET-OMat-S v1.0.0, corrected to this case's 53 r²SCAN+rVV10 points, proposed the structures. From 22 unlike places it found 5 sites and traced 3 paths between sites, and 2 exchanges with one surface atom, of which DFT followed the lowest if it came within about 0.6 eV of the hops. Every energy here is DFT's, but which sites a saddle joins, and the stability of each point in other directions, rest on that corrected potential.", "left_out": "The energies have no zero-point or thermal part, and no spin–orbit coupling. The cell is neutral, and the surface has no defects but those named."}, "known_errors": ["Against 5 measured barriers along steps, r²SCAN+rVV10's median error is 35% (0.27 eV), and against 10 measured Ehrlich–Schwoebel barriers it is 0.15 eV (120% of their mean size), with 0.68 eV the worst. PBEsol's are 39% and 136%, and RPBE's 30% and 98%. Always guessing the median measured value would err by 18% and 0.05 eV (44%), so both miss our marks. It was noticed afterwards that one measured descent probably counts from a trap at the step's brink. Counted so, r²SCAN+rVV10's median error falls to 0.10 eV (85%), which still misses. Real steps have kinks, at which descent can be easier. On flat faces, mostly of metals, r²SCAN+rVV10's barriers have a median error of 26% against 87 measurements, which misses our mark of 20%.", "Against 26 measured adsorption energies of metal atoms, nearly all on metals, r²SCAN+rVV10's median error is 26% (0.53 eV; always guessing the measured median gives 15%), and it binds too strongly in 21. That misses our mark of 10%.", "A harder search from other starts, begun on another potential, was made for 7 random cases of this sort (1 slower one had not ended, and may do worse). It changed none of 27 barriers by over 0.03 eV, and 1 more had a value in only one of the searches. Rearranged structures are only met by chance, and it met one over 0.1 eV below the usual search's lowest in none of those cases.", "In 4 random cases at steps, one more layer with a finer k-mesh and more vacuum changed barriers by a mean of 0.02 eV (4% of their mean size) and at most 0.05 eV, and adsorption energies by a mean of 0.01 eV (1% or less of their mean size) and at most 0.01 eV. It changed one case's Ehrlich–Schwoebel barriers by more, from +0.09 to -0.06 eV by a hop, and from -0.07 to -0.16 by exchange. Wider terraces weren't tried. "], "meanings": "An adsorption energy is from the clean slab and the free atom, and is negative where the atom binds. The terrace's hop runs along the step, between the first and second rows behind the edge's own. A barrier for descending counts from the lowest site at the brink, or from the terrace's if the brink has none. An Ehrlich–Schwoebel barrier is the descent's saddle less that of the terrace's hop. In an exchange the adatom takes the place of an atom of the edge, and pushes it out to the step's foot. Exchange on the terrace and along the foot isn't covered, though on some (100) faces it is the terrace's easier move.", "doubts": ["Some of these results are doubtful; see the notes after them."], "energies_eV": {"barrier for hopping on the terrace": {"r²SCAN+rVV10": 0.043, "RPBE": 0.046}, "barrier for descending by a hop": {"r²SCAN+rVV10": 0.813, "PBEsol": 0.933, "RPBE": 0.678}, "Ehrlich–Schwoebel barrier, by a hop": {"r²SCAN+rVV10": 0.727, "RPBE": 0.601}, "barrier for descending by exchange": {"r²SCAN+rVV10": 0.011, "PBEsol": 0.074, "RPBE": 0.024}, "Ehrlich–Schwoebel barrier, by exchange": {"r²SCAN+rVV10": -0.074, "RPBE": -0.053}, "energy at the step's foot, from the terrace": {"r²SCAN+rVV10": -1.166}, "adsorption energy at the step's foot": {"r²SCAN+rVV10": -3.938, "PBEsol": -4.398}, "adsorption energy in the rearranged structure": {"r²SCAN+rVV10": -5.489}}, "not_found": ["The barrier for hopping on the terrace isn't given in PBEsol, as PBEsol's lowest route has its top at the brink, between the edge's row and the first one behind it. That route's top lies 0.15 eV above the site.", "r²SCAN+rVV10 has no barrier for hopping along the step's foot, as it didn't converge on a saddle at the top of the path.", "PBEsol has no barrier for hopping along the step's foot, as it didn't converge on a saddle at the top of the path.", "Nor is any Ehrlich–Schwoebel barrier given in PBEsol, as those count from the terrace's saddle.", "The energy at the step's foot from the terrace isn't given in PBEsol, as its search took the site at the brink for the terrace's."], "agreement_between_methods": ["The adsorption energy at the step's foot spans 0.460 eV among these 2 methods, or 11% of their mean size.", "Of descent by a hop and descent by exchange, descent by exchange is lower in r²SCAN+rVV10, PBEsol and RPBE.", "They agree on the sign of each energy that more than one of them gives."], "sites_and_saddles_in_r²SCAN+rVV10": {"terrace site": {"nearest_neighbours_A": "2 Mg at 2.77, 1 Mg at 3.07, 1 Mg at 3.10", "distance_beyond_the_edge's_row_A": -5.37, "height_over_the_edge's_row_A": 2.03, "most_displaced_atom_of_the_slab": "Mg, by 0.27 Å", "adatom's_Hirshfeld_moment_muB": 3.33, "cell's_moment_muB": 3.79, "change_in_the_work_function_eV": -0.14, "atoms_around_the_adatom_A": "Ta 0.00 0.00 0.00; Mg 1.71 0.47 -2.12; Mg -1.72 0.47 -2.12; Mg 0.00 2.86 -1.12; Mg 0.00 -2.12 -2.25; Mg 3.19 3.03 -1.20; Mg -3.19 3.03 -1.20; Mg 3.19 -2.22 -2.42; Mg -3.19 -2.22 -2.42"}, "saddle on the terrace": {"energy_over_the_terrace_site_eV": 0.043, "nearest_neighbours_A": "1 Mg at 2.61, 2 Mg at 3.06", "distance_beyond_the_edge's_row_A": -5.63, "height_over_the_edge's_row_A": 1.87, "most_displaced_atom_of_the_slab": "Mg, by 0.75 Å", "adatom's_Hirshfeld_moment_muB": 3.15, "cell's_moment_muB": 3.53, "change_in_the_work_function_eV": -0.09, "adatom's_rough_share_of_the_motion_along_the_path": 0.5, "atoms_around_the_adatom_A": "Ta 0.00 0.00 0.00; Mg 0.62 0.85 -2.39; Mg -1.08 -1.97 -2.07; Mg -2.61 0.54 -1.52; Mg -1.03 2.97 -0.80; Mg 1.96 -1.95 -1.95; Mg 2.04 3.07 -0.84; Mg 3.62 0.56 -1.57"}, "site at the brink": {"energy_over_the_terrace_site_eV": -0.042, "nearest_neighbours_A": "1 Mg at 2.57", "distance_beyond_the_edge's_row_A": -2.56, "height_over_the_edge's_row_A": 1.71, "most_displaced_atom_of_the_slab": "Mg, by 0.97 Å, with its neighbours 1 Ta at 2.57, 1 Mg at 2.72, 1 Mg at 2.73 Å", "adatom's_Hirshfeld_moment_muB": 2.98, "cell's_moment_muB": 3.12, "change_in_the_work_function_eV": -0.05, "atoms_around_the_adatom_A": "Ta 0.00 0.00 0.00; Mg -0.01 0.32 -2.55; Mg 1.48 2.60 -0.91; Mg -1.48 2.60 -0.91; Mg 3.02 0.16 -1.38; Mg -3.03 0.16 -1.39; Mg 1.52 -2.34 -1.94; Mg -1.53 -2.34 -1.94"}, "saddle of the descent by a hop": {"energy_over_the_terrace_site_eV": 0.77, "nearest_neighbours_A": "2 Mg at 2.75", "distance_beyond_the_edge's_row_A": 1.04, "height_over_the_edge's_row_A": 1.65, "most_displaced_atom_of_the_slab": "Mg, by 0.24 Å", "adatom's_Hirshfeld_moment_muB": 3.6, "cell's_moment_muB": 3.61, "change_in_the_work_function_eV": -0.09, "adatom's_rough_share_of_the_motion_along_the_path": 0.89, "atoms_around_the_adatom_A": "Ta 0.00 0.00 0.00; Mg 1.78 -0.65 -2.00; Mg -1.78 -0.64 -2.00; Mg 0.00 -3.13 -2.16; Mg 1.58 1.94 -3.68; Mg -1.58 1.94 -3.69"}, "saddle of the descent by exchange": {"energy_over_the_terrace_site_eV": -0.031, "nearest_neighbours_A": "1 Mg at 2.61, 1 Mg at 2.96, 1 Mg at 3.07", "distance_beyond_the_edge's_row_A": -2.19, "height_over_the_edge's_row_A": 1.8, "most_displaced_atom_of_the_slab": "Mg, by 0.84 Å", "adatom's_Hirshfeld_moment_muB": 3.06, "cell's_moment_muB": 3.17, "change_in_the_work_function_eV": -0.08, "adatom's_rough_share_of_the_motion_along_the_path": 0.56, "atoms_around_the_adatom_A": "Ta 0.00 0.00 0.00; Mg 0.32 -0.13 -2.58; Mg -1.30 2.41 -1.12; Mg 1.70 2.31 -1.09; Mg -2.77 -0.12 -1.56; Mg 3.29 -0.16 -1.56; Mg -1.29 -2.68 -2.15; Mg 1.85 -2.75 -2.21"}, "site at the step's foot": {"energy_over_the_terrace_site_eV": -1.166, "nearest_neighbours_A": "1 Mg at 2.83, 1 Mg at 2.84, 1 Mg at 2.92, 1 Mg at 2.93, 1 Mg at 3.01", "distance_beyond_the_edge's_row_A": 2.6, "height_over_the_edge's_row_A": -0.34, "most_displaced_atom_of_the_slab": "Mg, by 0.22 Å", "adatom's_Hirshfeld_moment_muB": 3.01, "cell's_moment_muB": 3.3, "change_in_the_work_function_eV": -0.01, "atoms_around_the_adatom_A": "Ta 0.00 0.00 0.00; Mg 1.64 -0.05 -2.31; Mg -1.68 -0.04 -2.29; Mg 1.59 -2.45 -0.15; Mg -1.64 -2.43 -0.15; Mg -0.02 2.59 -1.53; Mg -0.03 -2.64 -2.81"}, "rearranged structure": {"energy_over_the_terrace_site_eV": -2.717, "nearest_neighbours_A": "1 Mg at 2.66, 2 Mg at 2.88, 2 Mg at 2.91, 1 Mg at 2.95, 2 Mg at 3.02, 2 Mg at 3.11", "distance_beyond_the_edge's_row_A": -2.65, "height_over_the_edge's_row_A": -0.34, "most_displaced_atom_of_the_slab": "Mg, by 2.21 Å, with its neighbours 1 Ta at 2.66 Å", "adatom's_Hirshfeld_moment_muB": 0.5, "cell's_moment_muB": 0.6, "change_in_the_work_function_eV": -0.26, "atoms_around_the_adatom_A": "Ta 0.00 0.00 0.00; Mg 0.00 -0.68 2.57; Mg -1.61 -0.30 -2.36; Mg 1.61 -0.30 -2.36; Mg -1.51 2.28 0.97; Mg 1.51 2.28 0.97; Mg 0.00 2.40 -1.72; Mg 1.52 -2.61 -0.09; Mg -1.52 -2.61 -0.09; Mg 3.07 -0.16 0.48; Mg -3.07 -0.16 0.48; Mg 0.00 -2.92 -2.87"}}, "clean_surface": {"work_function_eV": {"r²SCAN+rVV10": 3.79, "PBEsol": 3.72, "RPBE": 3.6}}, "free_atom": {"moment_muB": {"r²SCAN+rVV10": 3.0, "PBEsol": 3.0, "RPBE": 3.0}}, "notes_on_the_results": {"doubts": ["The search met a structure in which the atom has gone beneath the surface, or displaced or reacted with its atoms, and which is 1.55 eV lower in r²SCAN+rVV10 and 1.96 eV lower in PBEsol. So any barriers are those of a metastable adatom, and the barrier to that structure, which wasn't calculated, may be lower.", "In PBEsol a path between sites leads down into a rearranged structure, on the corrected potential. It wasn't counted as a hop, so the atom may well sink or react before it hops, and no rates are given."]}, "run_times": ["r²SCAN+rVV10 relaxation of a bulk metal in the DFT code (2 atoms): 15 s on 8 vCPUs (AMD EPYC).", "r²SCAN+rVV10 relaxation of a clean slab (108 atoms): 662 s on 16 vCPUs (Intel Xeon 6975P-C).", "search for sites and paths on the learned potential PET-MAD-S v1.6.0 (109 atoms): 626 s on 8 vCPUs (AMD EPYC).", "r²SCAN+rVV10 single points that steer the search in the DFT code, 14 runs (109 atoms): 16 to 26 s each on one H100.", "search for sites and paths on the learned potential PET-OMat-S v1.0.0, corrected to the DFT points so far, 10 runs (109 atoms): 154 to 2,049 s each on 8 vCPUs (AMD EPYC, Intel Xeon).", "r²SCAN+rVV10 points that settle a minimum, and its search for lower states, in the DFT code, 5 runs (109 atoms): 42 to 65 s each on one H100.", "r²SCAN+rVV10 points that settle a saddle, and its search for lower states, in the DFT code, 5 runs (109 atoms): 44 to 135 s each on one H100.", "r²SCAN+rVV10 single point of a clean slab, with the search for lower states, in the DFT code (108 atoms): 617 s on 16 vCPUs (AMD EPYC).", "r²SCAN+rVV10 states of a free atom in the DFT code (1 atoms): 49 s on 8 vCPUs (AMD EPYC).", "r²SCAN+rVV10 single points for the adatom's vibrations in the DFT code, 2 runs (109 atoms): 64 to 68 s each on one H100.", "PBEsol relaxation of a bulk metal in the DFT code (2 atoms): 7 s on 8 vCPUs (AMD EPYC).", "PBEsol relaxation of a clean slab, 2 runs (108 atoms): 31 to 399 s each on 16 vCPUs (AMD EPYC, AMD EPYC 9755).", "PBEsol single point of a clean slab, with the search for lower states, in the DFT code (108 atoms): 446 s on 16 vCPUs (Intel Xeon 6975P-C).", "PBEsol states of a free atom in the DFT code (1 atoms): 16 s on 8 vCPUs (AMD EPYC).", "PBEsol points that settle a minimum, and its search for lower states, in the DFT code, 6 runs (109 atoms): 30 to 54 s each on one H100.", "PBEsol points that settle a saddle, and its search for lower states, in the DFT code, 6 runs (109 atoms): 29 to 56 s each on one H100.", "PBEsol single points that steer the search in the DFT code, 8 runs (109 atoms): 12 to 25 s each on one H100.", "RPBE relaxation of a bulk metal in the DFT code (2 atoms): 7 s on 8 vCPUs (AMD EPYC).", "RPBE relaxation of a clean slab, 2 runs (108 atoms): 67 to 487 s each on 16 vCPUs (Intel Xeon).", "RPBE single point of a clean slab, with the search for lower states, in the DFT code (108 atoms): 505 s on 16 vCPUs (AMD EPYC 9755).", "RPBE states of a free atom in the DFT code (1 atoms): 17 s on 8 vCPUs (AMD EPYC).", "RPBE points that settle a minimum, and its search for lower states, in the DFT code, 2 runs (109 atoms): 41 to 58 s each on one H100.", "RPBE points that settle a saddle, and its search for lower states, in the DFT code, 3 runs (109 atoms): 44 to 59 s each on one H100."]}